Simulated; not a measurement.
{"formula": "Gd3(BO3)S3", "space_group": "P-1", "property": "orbital make-up of the electronic states", "method": {"name": "r²SCAN, with Löwdin's projections of the states", "program": "our DFT code", "known_error": "In our tests on 61 crystals, our DFT code and VASP agreed within 0.05 eV on a centre and 1 point on a share nine times in ten, but another choice of orbitals often changes a share by 10 to 60% of itself, and typically moves a centre by 0.1 eV, or by 0.3 for an early metal's d and 0.7 for a metal's p."}, "notes": ["Our DFT code projects the states on free atoms' orbitals, made orthogonal by Löwdin's method, and our own script averages over energy, so counts and shares are approximate.", "A shell's centre is the mean energy of the middle 80% of its filled states, over all its element's atoms, and its marks are the means around their 10% and 90% points. Its count includes its share of the bonds, so a formally empty shell has one too.", "What a shell has below the lowest energy that is counted, as in the 2s bands of N, O and F, is left out, so its count can be short.", "r²SCAN puts Gd's filled 4f states about 3 eV too high, and its empty ones too low.", "Energies are from the valence-band top, and states are counted down to −12 eV. A shell may have gaps between its marks, so its centre is a mean and needn't be a level. Weight in a distant band can pull a mark far out, and the centre too.", "The shares of the highest filled and the lowest empty state are means over any states that are degenerate with them. Those within 0.3 eV can differ, since a flatter band nearby can outweigh that state.", "The rest of the states lies in shells that aren't named, such as most elements' outer s, or in no orbital, as between the atoms. Most metals' empty p shells aren't projected on, so their neighbours' counts and shares take in part of that weight.", "The d shell of Gd is wide enough to take in part of the neighbours' states, so its weight in the filled states can be too high.", "These states are calculated without spin–orbit coupling, which would split Gd 4f.", "The remaining notes are on the crystal's structure and ground state.", "The gap in r²SCAN is typically 20 to 30% too narrow, by our tests.", "r²SCAN can choose the wrong magnetic order, or give one to a crystal that really has none."], "caution": "The crystal's structure or ground state is in some doubt; see the notes after the results.", "values": {"filled_shells": {"Gd 5d": {"electrons_per_atom": 1.5, "centre_eV": -3.64, "lower_mark_eV": -10.5, "upper_mark_eV": -1.1}, "Gd 4f": {"electrons_per_atom": 7.1, "centre_eV": -4.23, "lower_mark_eV": -4.5, "upper_mark_eV": -3.9}, "B 2p": {"electrons_per_atom": 1.0, "centre_eV": -6.19, "lower_mark_eV": -6.7, "upper_mark_eV": -4.7}, "O 2p": {"electrons_per_atom": 4.9, "centre_eV": -4.47, "lower_mark_eV": -7.1, "upper_mark_eV": -2.4}, "S 3p": {"electrons_per_atom": 4.7, "centre_eV": -1.86, "lower_mark_eV": -3.5, "upper_mark_eV": -0.7}}, "shares_within_0.3_eV_of_the_valence_band_top_percent": {"S 3p": 85, "Gd 5d": 5, "Gd 4f": 3, "O 2p": 3, "the rest": 4}, "shares_within_0.3_eV_of_the_conduction_band_bottom_percent": {"Gd 5d": 63, "Gd 4f": 23, "S 3p": 6, "O 2p": 2, "the rest": 7}, "shares_of_the_highest_filled_state_percent": {"S 3p": 87, "Gd 4f": 4, "O 2p": 4, "Gd 5d": 3, "the rest": 3}, "shares_of_the_lowest_empty_state_percent": {"Gd 5d": 70, "Gd 4f": 15, "S 3p": 4, "O 2p": 3, "the rest": 7}}, "structure": {"cell": {"a": 3.983, "b": 7.609, "c": 11.186, "alpha": 91.25, "beta": 91.24, "gamma": 90.49}, "sites": [["Gd", "2i", 0.2262, 0.2379, 0.006], ["Gd", "2i", 0.2294, 0.6298, 0.6771], ["Gd", "2i", 0.2639, 0.1397, 0.6477], ["B", "2i", 0.3912, 0.5602, 0.1478], ["O", "2i", 0.2654, 0.6297, 0.0442], ["O", "2i", 0.2776, 0.4014, 0.1882], ["O", "2i", 0.3216, 0.3638, 0.802], ["S", "2i", 0.2367, 0.6264, 0.4176], ["S", "2i", 0.252, 0.9413, 0.8602], ["S", "2i", 0.2533, 0.1158, 0.395]], "relaxed_in": "r²SCAN", "starting_structure": "a measured one from the Crystallography Open Database"}, "ground_state": {"method": "r²SCAN", "program": "our DFT code", "energy_above_hull_meV_per_atom": 0, "magnetic_order": "antiferromagnetic", "kind_of_order_is_decided_in_this_method": false}, "notes_on_the_results": {"notes": ["The remaining notes are on the crystal's structure and ground state.", "The magnetic order is undecided, since the lowest states are too close to rank with confidence.", "The gap depends on the order: in r²SCAN and on the same k-points, another state, with a net moment of 7.0 μB per formula unit, has a gap that is 0.21 eV narrower."]}, "run_times": {"this_property": ["Our DFT code, r²SCAN single point with density of states (20 atoms, 84 k-points, 560-point k-mesh for the density of states, spin-polarised): 7.6 min on 16 vCPUs (AMD EPYC)."]}}